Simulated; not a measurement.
{"formula": "FrBCl4", "space_group": "Pmn2_1", "property": "refractive index and optical absorption", "method": {"name": "r²SCAN+rVV10 by independent particles, moved to HSE06's gap, without excitons, local fields, phonons or spin–orbit coupling", "program": "dft", "known_error": "In our tests on 54 crystals with direct gaps over 1.2 eV, it missed the refractive index measured below the gap by 3% on average, while Abbe numbers were about a quarter too high, and absorption near the edge was often only half the measured."}, "notes": ["The onsets rest on HSE06's gap, which is too narrow in such halides, and leave out excitons, which lower a real edge and so take back part of that error. In our tests on five, that gap lay from 1.5 eV under the measured edge of absorption to 0.3 above it.", "The remaining notes are on the crystal's structure and ground state.", "Nearly all the compounds of Fr from which the hull is built are copies of like elements' compounds, so a missing competing phase is likelier than usual.", "The gap of a halide in r²SCAN+rVV10 is typically 25 to 35% too narrow, by our tests."], "values": {"refractive_index_at_long_wavelengths": 1.64, "electronic_permittivity": 2.68, "refractive_index_at_589_nm": 1.65, "refractive_index_at_589_nm_by_polarisation": {"along a": 1.65, "along b": 1.65, "along c": 1.66}, "birefringence_at_long_wavelengths": 0.016, "birefringence_at_589_nm": 0.017, "abbe_number": 54, "onset_of_direct_absorption_at_1_per_μm_eV": 7.25, "onset_above_band_gap_eV": 0.46, "onset_of_direct_absorption_at_10_per_μm_eV": 7.82, "direct_absorption_at_589_nm_per_μm": 0, "efficiency_of_an_ideal_solar_cell_0.5_μm_thick_by_direct_absorption_percent": 0.0}, "structure": {"cell": {"a": 9.115, "b": 5.792, "c": 7.032}, "sites": [["Fr", "2a", 0, 0.1188, 0], ["B", "2a", 0, 0.7419, 0.4541], ["Cl", "2a", 0, 0.0612, 0.4871], ["Cl", "2a", 0, 0.6101, 0.6948], ["Cl", "4b", 0.1644, 0.6502, 0.3165]], "relaxed_in": "r²SCAN+rVV10", "starting_structure": "a guess, made by putting other elements into another crystal's structure, with its cell estimated from like compounds, by learned potentials and a fit to DFT's volumes"}, "ground_state": {"method": "r²SCAN+rVV10", "program": "dft", "energy_above_hull_meV_per_atom": 0, "magnetic_order": "none"}, "notes_on_the_results": {"notes": ["Every transition is moved up by 0.82 eV, which makes the least direct gap 6.84 eV, as in HSE06. The band gap in HSE06 is 6.79 eV, and without phonons nothing is absorbed between the two.", "The transition across r²SCAN+rVV10's least direct gap, at Γ, is forbidden or nearly so: its Kane energy 2|p|²/m is under 0.01 eV. The first transition at that point whose mean Kane energy is 1 eV or more lies 0.37 eV higher.", "Direct absorption that is under 1 per μm, but can still matter in a thick piece, begins at the least direct gap of 6.84 eV.", "Some polarisation reaches 1 per μm at 7.21 eV, and at 7.44 eV all of them do, a spread of 0.24 eV. By axis, it is first reached at 7.22 eV along a, 7.21 eV along b and 7.44 eV along c.", "Up to 14 eV, the mean ε₂, smoothed by 0.1 eV, has peaks of 4.1 at 9.4 eV, 4.4 at 11.4 eV, 4.1 at 12.2 eV and 4.1 at 13.0 eV."]}, "run_times": {"this_property": ["HSE06 single point with band energies (12 atoms, 18 k-points, bands at 6 k-points): 17 s on 16 vCPUs (Intel Xeon).", "r²SCAN+rVV10 single point with independent-particle optics, 2 runs (12 atoms, 54 k-points): 67 s (1 k-point for the optics, 40 empty bands) and 11 min (71 empty bands, k·p interpolation between the k-points) on 4 vCPUs (Intel Xeon).", "Together these used 53 vCPU-minutes."]}}